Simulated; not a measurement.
{"formula": "KNa2LaBr6", "space_group": "R3", "property": "band gap", "method": {"name": "HSE06, without phonons or spin–orbit coupling, but for the values that name the coupling", "program": "dft"}, "notes": ["HSE06's band edges were sought on its k-mesh, at points where the ground state's bands lie at or near their edges, and where its own levels pointed to a narrower gap. So a place that symmetry doesn't fix is usually taken from those bands, and is only rough.", "The change that spin–orbit coupling makes to the gap is from HSE06 made self-consistent with it.", "Coordinates of k are in the reciprocal axes of the conventional cell."], "values": {"band_gap_eV": 5.81, "gap_type": "indirect, but nearly direct", "valence_top_at": "zone-boundary point k = (0, 0.5, 1)", "conduction_bottom_at": "near k = (0.39, −0.08, 0.07)", "least_direct_gap_eV": 5.83, "least_direct_gap_at": "zone-boundary point k = (0, 0.5, 1)", "band_gap_with_spin_orbit_eV": 5.62, "gap_type_with_spin_orbit": "indirect", "valence_top_with_spin_orbit_at": "Γ", "least_direct_gap_with_spin_orbit_eV": 5.69}, "structure": {"cell": {"a": 7.557, "c": 20.324}, "sites": [["K", "3a", 0, 0, 0], ["Na", "3a", 0, 0, 0.2009], ["Na", "3a", 0, 0, 0.7108], ["La", "3a", 0, 0, 0.5153], ["Br", "9b", -0.0037, 0.3165, 0.1134], ["Br", "9b", 0.0674, 0.7177, 0.2776]], "relaxed_in": "r²SCAN+rVV10", "starting_structure": "a calculated one from the Alexandria database"}, "ground_state": {"method": "r²SCAN+rVV10", "program": "dft", "energy_above_hull_meV_per_atom": 58, "band_gap_eV": 4.46, "magnetic_order": "none"}, "notes_on_the_results": {"on_the_method": {"known_error": "In our tests on ten ionic halides to which it gave 4 to 6 eV, HSE06 was 1.1 to 2.6 eV narrower than the measured band gap."}}, "run_times": {"this_property": ["HSE06 single point with band energies (10 atoms, 16 k-points, bands at 3 k-points): 20 s on 16 vCPUs (Intel Xeon).", "r²SCAN+SOC single point with band energies (10 atoms, 25 k-points, with a search for the band edges over many further k-points): 11 s on 16 vCPUs (Intel Xeon).", "HSE06+SOC single point with band energies (10 atoms, 16 k-points, bands at 3 k-points): 2.9 min on 16 vCPUs (Intel Xeon).", "r²SCAN single point, 2 runs (10 atoms): 6 s (3×3×3 k-mesh) and 16 s (5×5×5 k-mesh) on 4 vCPUs.", "r²SCAN single point with band energies, 2 runs (10 atoms, 3×3×3 k-mesh): 26 s (bands at 42 k-points) and 29 s (bands at 52 k-points) on 4 vCPUs (Intel Xeon).", "Together these used 60 vCPU-minutes."]}}